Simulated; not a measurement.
{"formula": "RbK3F4", "space_group": "Cmmm", "property": "effective masses", "method": {"name": "r²SCAN without spin–orbit coupling or phonons, as the bare bands' conductivity masses, averaged over each edge's carriers at 300 K", "program": "The DFT code and BoltzTraP2 26.3.1", "known_error": "We have no test on bands as narrow as its holes', whose masses depend strongly on the functional, and whose real carriers often hop as small polarons, while in our tests the electrons' masses of 12 semiconductors were 8% off HSE06's."}, "notes": ["A carrier's mass is the harmonic mean over directions.", "The distance to the next band is the least at one k-point, among the states within 0.1 eV of the edge.", "Coordinates of k are in the reciprocal axes of the conventional cell.", "The remaining notes are on the crystal's structure and ground state.", "The gap of a halide in r²SCAN is typically 25 to 35% too narrow, by our tests."], "values": {"electron_mass_mₑ": 0.53, "electron_masses_by_direction_mₑ": {"along c": 0.53, "along b": 0.53, "along a": 0.54}, "electron_density_of_states_mass_mₑ": 0.53, "effective_density_of_conduction_states_at_300_K_per_cm3": 9.7e+18, "conduction_bottom_at": "Γ", "distance_to_the_next_conduction_band_eV": 1.65, "hole_mass_mₑ": 5.9, "hole_masses_by_direction_mₑ": {"along c": 4.4, "along a": 5.0, "along b": 12}, "hole_density_of_states_mass_mₑ": 28, "effective_density_of_valence_states_at_300_K_per_cm3": 3.6e+21, "valence_top_at": "zone-boundary point k = (0, 1, 0.5)", "distance_to_the_next_valence_band_eV": 0.0}, "structure": {"cell": {"a": 7.645, "b": 10.805, "c": 3.817}, "sites": [["Rb", "2a", 0, 0, 0], ["K", "2b", 0.5, 0, 0], ["K", "4f", 0.25, 0.25, 0.5], ["F", "4h", 0.2601, 0, 0.5], ["F", "4i", 0, 0.2548, 0]], "relaxed_in": "r²SCAN", "starting_structure": "a calculated one from the Alexandria database"}, "ground_state": {"method": "r²SCAN", "program": "dft", "energy_above_hull_meV_per_atom": 7, "magnetic_order": "none"}, "notes_on_the_results": {"notes": ["The valence band comes within 0.02 eV of its top at Γ too."]}, "run_times": {"this_property": ["r²SCAN single point with band energies (8 atoms, 54 k-points, bands at 64 k-points): 10 s on 4 vCPUs (Intel Xeon).", "r²SCAN single point with band energies, 4 runs (8 atoms, 54 k-points): from 8 s (bands at 284 k-points) to 13 s (bands at 320 k-points) on 16 vCPUs (Intel Xeon), summing to 39 s.", "BoltzTraP2, band interpolation and Boltzmann transport (8 atoms, 12 bands, 578 irreducible k-points): 9 s on 4 vCPUs (AMD EPYC).", "Together these used 12 vCPU-minutes."]}}